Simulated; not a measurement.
{"title": "an adsorbed RuBr taking Br from the terrace, and leaving as RuBr₂, on RuAl(110) with 1 Br on the cell's terrace", "sort": "a metal adatom's uptake of a ligand, and its desorption", "process": "chemical etching, by neutral molecules or atoms in a vacuum, with no ions, light or solvent", "equation": "*RuBr + *Br → RuBr₂(g)", "notation": "A star marks an atom or group that is bound to the metal, and (g) one molecule in the gas. The adatom is written with every ligand that touches it, whether or not that also touches the terrace.", "surface": "RuAl(110), with one Ru adatom as *RuBr, and 1 further Br on the terrace in each cell (1.0 per nm²). A learned potential relaxed 240 arrangements, and DFT 3 of the lowest that have just those ligands on the adatom, a further Br near it and a whole terrace. The lowest that kept those ligands and the terrace in DFT is used, and another form may be lower.", "series": [{"series": "A metal's adatom takes a ligand from the terrace and desorbs (the element that it takes: Br; the atoms of that element that it already has: 1; its other ligands, which are O atoms: 0; the atoms of that element on the cell's terrace: 1)", "what_changes": "the metal and its face", "here": "Ru on RuAl(110)"}, {"series": "A metal's adatom takes a ligand from the terrace and desorbs (the metal and its face: Ru on RuAl(110); the atoms of that element that it already has: 1; its other ligands, which are O atoms: 0; the atoms of that element on the cell's terrace: 1)", "what_changes": "the element that it takes", "here": "Br"}, {"series": "A metal's adatom takes a ligand from the terrace and desorbs (the metal and its face: Ru on RuAl(110); the element that it takes: Br; its other ligands, which are O atoms: 0; the atoms of that element on the cell's terrace: 1)", "what_changes": "the atoms of that element that it already has", "here": 1}, {"series": "A metal's adatom takes a ligand from the terrace and desorbs (the metal and its face: Ru on RuAl(110); the element that it takes: Br; the atoms of that element that it already has: 1; its other ligands, which are O atoms: 0)", "what_changes": "the atoms of that element on the cell's terrace", "here": 1}], "method": {"slab": "The slab was cut from the bulk crystal, with 4 atomic layers. The lowest 2 are held at the bulk's places. For this record DFT relaxed all but the 32 held atoms of the slab's 67 (Al₃₂Ru₃₃Br₂), in a periodic cell of 11.91 by 10.31 Å at 125° (1.00 nm²) that is 22.5 Å high.", "dft": "Plane-wave PAW DFT, with a cutoff of 510 eV (around which the plane waves fade out), a 3×3 mesh of k-points centred on Γ, Gaussian smearing of 0.2 eV and a dipole correction. Each gas is one molecule in a box, at the same cutoff. Structures were converged on r²SCAN+rVV10's own forces, to 0.03 eV/Å unless a doubt says otherwise, by our optimiser, in which a learned potential only chooses the next point. Each energy is then a single point with a search for lower electronic states, magnetic ones included. The values in rev-vdW-DF2 and RPBE are such single points on r²SCAN+rVV10's structures, and not those methods' own minima or saddles. RPBE has no dispersion term, so can put a state that dispersion binds, as it does a large adsorbed molecule, far too high.", "search": "Paths were searched with the potential PET-MAD (PET-MAD-S 1.6, learned from r²SCAN without spin), with D3(BJ) added. From 2 choices of reacting atoms it relaxed 102 poses with the bonds half made, tried to climb from 15 of them to saddles, and drove the bonds from 10 other starts, and found 15 paths, repeats included. The choices were of these sorts: with Br pulled along the terrace; with Br pulled off the terrace. 3 of the lowest paths were then tried in DFT. The record gives the lowest, preferring those without side reactions. Each saddle has a negative curvature in DFT, and was followed down on both sides. A lower path, or another reaction altogether, may exist. Beside those counts, a second search from 28 new starts, with another learned potential, offered DFT one further path. The path leaves out a move of over 1 Å on the terrace. So a learned potential tried 251 hops, turns and uptakes, in search of a whole route, with any minima that the terrace's symmetry or an exchange of like atoms relates taken as one. DFT sized 1 route, by a few steps of relaxation at new minima, and across the proposed modes of new saddles.", "zero_point_terms": "They are harmonic, from the vibrations of 10 atoms at and around the reacting bonds, with all the others held."}, "known_errors": ["This sort of step hasn't been checked against measurements. In a related check of 14 measured bonds of H, O, Cl and I atoms to metals, r²SCAN+rVV10 overbound by a mean 12% (28% in the four with a halogen), where RPBE erred by 5%.", "In 25 such steps whose site and path were searched again, from other seeds and harder, the barrier moved by a mean 0.09 eV (16%). It fell by 0.1 to 0.2 eV in four, and rose by 0.1 to 0.5 eV in six. ", "Energies are electronic ones, extrapolated to no smearing, with no zero-point, thermal or entropy terms and no spin–orbit coupling. They hold for this slab and coverage, and the slab's size wasn't varied for this case.", "The adatom stands for one that a step edge, an ion or earlier etching has supplied, and the cost of making it isn't included. Real metals often etch through a thicker reacted layer, or as dimers and trimers, which weren't calculated."], "doubts": ["The leaving molecule has an open shell, for which semilocal DFT without spin–orbit coupling is less sure. That bears only on the energies to the gas.", "Some of these results are doubtful; see the notes after them."], "reacting_bonds": {"mechanism_searched": "The adatom binds one more Br, which may also stay bound to the terrace. The path ends at the adsorbed RuBr₂, if that has a minimum, and the desorption is then given only as an energy.", "bonds_to_form": ["Ru65–Br67"], "bonds_free_to_break_or_stay": ["Al60–Br67", "Ru54–Br67", "Ru52–Br67"]}, "outcome": "One saddle was found on the path. The step's largest rise is from the surface before the step to the products apart. The barrier counts from before a move of 2.0 Å to the path's start, whose own saddle wasn't located. At the path's end the new ligand is on 2 terrace atoms.", "values": [{"quantity": "barrier", "definition": "The energy of the saddle less that of the surface before the step. The path itself starts 0.43 eV above the latter, and no saddle between those two was converged.", "eV": {"r²SCAN+rVV10": 0.57, "rev-vdW-DF2": 0.6, "RPBE": 0.66}, "agreement": "The slab's 2 methods with dispersion span 0.03 eV, or 5% of r²SCAN+rVV10's value.", "zero_point_term_to_add_eV": {"r²SCAN+rVV10": 0.0}}, {"quantity": "reverse barrier", "definition": "The energy of the saddle less that of the path's end.", "eV": {"r²SCAN+rVV10": 0.35, "rev-vdW-DF2": 0.38, "RPBE": 0.36}, "agreement": "The slab's 2 methods with dispersion span 0.03 eV, or 9% of r²SCAN+rVV10's value.", "zero_point_term_to_add_eV": {"r²SCAN+rVV10": -0.01}}, {"quantity": "largest rise", "definition": "Each method's own largest rise from one state to a later one, between the reactants and the products, among the states that it calculated. In r²SCAN+rVV10 it's from the surface before the step to the products apart.", "eV": {"r²SCAN+rVV10": 5.04, "rev-vdW-DF2": 5.36, "RPBE": 3.85}, "agreement": "The slab's 2 methods with dispersion span 0.32 eV, or 6% of r²SCAN+rVV10's value.", "zero_point_term_to_add_eV": {"r²SCAN+rVV10": -0.03}}, {"quantity": "reaction energy", "definition": "The energy of the products apart less that of the surface before the step. It's negative where the step releases energy. The surface after was relaxed from this path's end, and may not be in its lowest form.", "eV": {"r²SCAN+rVV10": 5.04, "rev-vdW-DF2": 5.36, "RPBE": 3.85}, "agreement": "The slab's 2 methods with dispersion agree on the sign, and span 0.32 eV, or 6% of r²SCAN+rVV10's value. RPBE, without dispersion, has the same sign as r²SCAN+rVV10.", "zero_point_term_to_add_eV": {"r²SCAN+rVV10": -0.03}}, {"quantity": "reaction energy before anything leaves", "definition": "The energy of the path's end less that of the surface before the step. The path's end may not be the adsorbed product's lowest form.", "eV": {"r²SCAN+rVV10": 0.22, "rev-vdW-DF2": 0.22, "RPBE": 0.3}, "agreement": "The slab's 2 methods with dispersion agree on the sign, and span 0.00 eV, or 0% of r²SCAN+rVV10's value. RPBE, without dispersion, has the same sign as r²SCAN+rVV10.", "zero_point_term_to_add_eV": {"r²SCAN+rVV10": 0.01}}, {"quantity": "desorption energy of what leaves", "definition": "The energy of the products apart less that of the path's end. It includes the surface's relaxation afterwards, and no barrier to it was searched for. The path's end may not be the adsorbed product's lowest form.", "eV": {"r²SCAN+rVV10": 4.82, "rev-vdW-DF2": 5.13, "RPBE": 3.55}, "agreement": "The slab's 2 methods with dispersion agree on the sign, and span 0.31 eV, or 6% of r²SCAN+rVV10's value. RPBE, without dispersion, has the same sign as r²SCAN+rVV10.", "zero_point_term_to_add_eV": {"r²SCAN+rVV10": -0.05}}], "rate_constants": {"about": "log₁₀ of rates in s⁻¹ over one saddle at one site, by harmonic transition-state theory. Each takes its method's energies, and r²SCAN+rVV10's quantum vibrations of the atoms that the zero-point terms cover, with those under 50 cm⁻¹ raised to that. The spread is that of the methods with dispersion. It isn't the whole error, since tunnelling, other paths, anharmonic motion and the other atoms' entropy are left out. None is given where a barrier is too low for the theory, or from a molecule that the method binds by under 3kT. They haven't been checked against measurements, and aren't rates of growth or etching.", "tables": [{"of": "From the surface before the step over the saddle. The products lie above this saddle, so the whole step can be far slower.", "rates": [{"celsius": 25, "log10_per_second": {"r²SCAN+rVV10": 2.4, "rev-vdW-DF2": 2.0, "RPBE": 1.1}, "spread_in_decades": 0.4}, {"celsius": 250, "log10_per_second": {"r²SCAN+rVV10": 6.6, "rev-vdW-DF2": 6.4, "RPBE": 5.9}, "spread_in_decades": 0.2}, {"celsius": 600, "log10_per_second": {"r²SCAN+rVV10": 8.9, "rev-vdW-DF2": 8.7, "RPBE": 8.4}, "spread_in_decades": 0.2}]}, {"of": "Backwards from the path's end over the saddle.", "rates": [{"celsius": 25, "log10_per_second": {"r²SCAN+rVV10": 6.6, "rev-vdW-DF2": 6.2, "RPBE": 6.5}, "spread_in_decades": 0.4}, {"celsius": 250, "log10_per_second": {"r²SCAN+rVV10": 9.2, "rev-vdW-DF2": 8.9, "RPBE": 9.1}, "spread_in_decades": 0.3}, {"celsius": 600, "log10_per_second": {"r²SCAN+rVV10": 10.5, "rev-vdW-DF2": 10.4, "RPBE": 10.5}, "spread_in_decades": 0.1}]}]}, "notes": ["A separate search found no form of the adsorbed product that lies more than 0.05 eV below the path's end in r²SCAN+rVV10.", "In rev-vdW-DF2 the atoms' moments differ much from r²SCAN+rVV10's in the surface before the step, the saddle, the path's end and the surface after the step.", "In RPBE the atoms' moments differ much from r²SCAN+rVV10's in the surface before the step, the saddle, the path's end and the surface after the step."], "states": {"about": "All of these are r²SCAN+rVV10's, unless a key names another method. An atom's number is its place in the cell, and a bonded neighbour is any atom within about 1.3 times the sum of the covalent radii, which at a saddle can be a mere contact. Energies count from the surface before the step, with any arriving gas far away. An imaginary wavenumber is from DFT's curvature along a direction that the optimiser's model gave, so its size is a lower limit. Atoms' moments are Hirshfeld's. Where a molecule has no bound empty level, its LUMO is a state of its box. A d band's centre is taken from 10 eV below the Fermi level to 5 eV above. The dipole is the whole cell's, and is positive where its positive end is on top.", "in_order": [{"state": "the surface before the step", "is": "a minimum", "energy_eV": 0.0, "lengths_Å": {"Ru65–Br67": 4.63, "Al60–Br67": 2.63, "Ru54–Br67": 2.57, "Ru52–Br67": 2.6}, "bonded_neighbours_Å": {"Ru52": "Al63 2.54, Al60 2.58, Al57 2.60, Al58 2.61, Al44 2.62, Al42 2.64, Br67 2.60, Ru50 2.88, Ru36 3.02, Ru37 3.03, Ru54 3.03", "Ru54": "Al57 2.55, Al62 2.55, Al59 2.56, Al44 2.62, Al46 2.64, Al60 2.66, Br67 2.57, Ru56 2.91, Ru38 2.99, Ru52 3.03, Ru39 3.04", "Al60": "Ru39 2.52, Ru37 2.54, Ru55 2.55, Ru53 2.55, Ru52 2.58, Ru54 2.66, Br67 2.63, Al44 2.93, Al58 2.93, Al62 3.01, Al45 3.01", "Ru65": "Ru55 2.32, Ru49 2.34, Br66 2.36, Al62 2.60, Al63 2.70", "Br67": "Ru54 2.57, Ru52 2.60, Al60 2.63"}, "bader_charges_e": {"Ru52": -1.62, "Ru54": -1.64, "Al60": 1.99, "Ru65": -0.4, "Br67": -0.5}, "moments_muB": {"cell": -0.25, "Ru52": 0.25, "Ru54": 0.2, "Al60": 0.01, "Ru65": -0.74, "Br67": 0.03}, "work_function_eV": 5.35, "d_band_centres_from_the_fermi_level_eV": {"Ru52": -1.32, "Ru54": -1.34, "Ru65": -1.71}, "cell's_moment_by_method_muB": {"r²SCAN+rVV10": 0.3, "rev-vdW-DF2": 0.0, "RPBE": 0.0}, "dipole_e_Å": -0.29}, {"state": "the path's start", "is": "a minimum", "energy_eV": 0.43, "lengths_Å": {"Ru65–Br67": 4.48, "Al60–Br67": 3.47, "Ru54–Br67": 2.6, "Ru52–Br67": 2.58}, "other_bonds_since_the_reactants": "Ru49–Br66, Al57–Br67 and Al60–Ru65 formed, and Al63–Ru65 parted"}, {"state": "the saddle", "is": "a saddle", "energy_eV": 0.57, "lengths_Å": {"Ru65–Br67": 3.37, "Al60–Br67": 2.83, "Ru54–Br67": 2.56, "Ru52–Br67": 2.63}, "angles_deg": {"Al60–Br67–Ru65": 58, "Ru54–Br67–Ru65": 66, "Ru52–Br67–Ru65": 113}, "imaginary_wavenumber_per_cm": 45, "bonded_neighbours_Å": {"Ru52": "Al63 2.57, Al60 2.59, Al58 2.61, Al57 2.61, Al44 2.62, Al42 2.64, Br67 2.63, Ru50 2.89, Ru54 3.01, Ru36 3.03, Ru37 3.05", "Ru54": "Al62 2.52, Al60 2.58, Al59 2.61, Al57 2.66, Al44 2.66, Al46 2.73, Br67 2.56, Ru56 3.00, Ru52 3.01, Ru39 3.08, Ru38 3.12", "Al60": "Ru37 2.51, Ru55 2.53, Ru39 2.54, Ru53 2.57, Ru54 2.58, Ru52 2.59, Ru65 3.02, Br67 2.83, Al44 2.89, Al58 2.91, Al45 2.96, Al62 3.14", "Ru65": "Al62 2.30, Al60 3.02, Ru55 2.32, Ru49 2.93, Br66 2.45", "Br67": "Ru54 2.56, Ru52 2.63, Al60 2.83"}, "bader_charges_e": {"Ru52": -1.63, "Ru54": -1.48, "Al60": 1.97, "Ru65": -0.3, "Br67": -0.48}, "moments_muB": {"cell": -0.06, "Ru52": 0.25, "Ru54": 0.1, "Al60": 0.0, "Ru65": -0.92, "Br67": 0.01}, "work_function_eV": 4.81, "dipole_e_Å": 0.02, "other_bonds_since_the_reactants": "Ru49–Br66 formed, and Ru49–Ru65 and Al63–Ru65 parted"}, {"state": "the path's end", "is": "a minimum", "energy_eV": 0.22, "lengths_Å": {"Ru65–Br67": 2.46, "Al60–Br67": 3.02, "Ru54–Br67": 2.65, "Ru52–Br67": 3.79}, "bonded_neighbours_Å": {"Ru52": "Al42 2.55, Al60 2.56, Al63 2.58, Al58 2.59, Al57 2.60, Al44 2.60, Ru50 2.86, Ru36 2.96, Ru37 2.98, Ru54 3.04", "Ru54": "Al62 2.57, Al60 2.58, Al57 2.59, Al59 2.60, Al44 2.63, Al46 2.68, Br67 2.65, Ru39 3.04, Ru52 3.04, Ru56 3.06, Ru38 3.07", "Al60": "Ru37 2.52, Ru55 2.56, Ru53 2.56, Ru39 2.56, Ru52 2.56, Ru54 2.58, Al58 2.89, Al44 2.91, Al45 2.98, Br67 3.02", "Ru65": "Ru55 2.31, Ru49 2.91, Al62 2.35, Br66 2.43, Br67 2.46", "Br67": "Ru65 2.46, Ru54 2.65, Al60 3.02"}, "bader_charges_e": {"Ru52": -1.8, "Ru54": -1.55, "Al60": 1.9, "Ru65": -0.16, "Br67": -0.44}, "moments_muB": {"cell": -0.48, "Ru52": 0.35, "Ru54": 0.18, "Al60": -0.01, "Ru65": 0.6, "Br67": 0.03}, "work_function_eV": 4.85, "dipole_e_Å": 0.0, "other_bonds_since_the_reactants": "Ru49–Br66 formed, and Ru49–Ru65 and Al63–Ru65 parted"}, {"state": "the surface after the step", "is": "a minimum", "bonded_neighbours_Å": {"Ru52": "Al42 2.57, Al44 2.58, Al60 2.58, Al63 2.58, Al57 2.58, Al58 2.58, Ru36 2.97, Ru37 2.97, Ru50 2.97, Ru54 2.98", "Ru54": "Al44 2.58, Al46 2.58, Al62 2.58, Al60 2.58, Al57 2.58, Al59 2.58, Ru38 2.97, Ru39 2.97, Ru56 2.98, Ru52 2.98", "Al60": "Ru37 2.56, Ru39 2.57, Ru54 2.58, Ru52 2.58, Ru53 2.58, Ru55 2.58, Al44 2.97, Al45 2.97, Al58 2.98, Al62 2.98"}, "bader_charges_e": {"Ru52": -1.83, "Ru54": -1.83, "Al60": 1.72}, "moments_muB": {"cell": 0.0, "Ru52": 0.3, "Ru54": 0.29, "Al60": -0.01}, "work_function_eV": 4.83, "cell's_moment_by_method_muB": {"r²SCAN+rVV10": 0.0, "rev-vdW-DF2": 0.0, "RPBE": 0.0}, "dipole_e_Å": 0.0}, {"state": "the leaving gas", "is": "a molecule of RuBr₂", "lengths_Å": {"Ru65–Br67": 2.37}, "bonded_neighbours_Å": {"Ru65": "Br67 2.37, Br66 2.37", "Br67": "Ru65 2.37"}, "bader_charges_e": {"Ru65": 0.88, "Br67": -0.44}, "moments_muB": {"molecule": 4.0, "Ru65": 3.36, "Br66": 0.32, "Br67": 0.32}, "homo_lumo_gap_eV": {"r²SCAN+rVV10": 1.35}}]}, "structures": {"about": "Positions in Å of the reacting groups and the atoms that hold them, with the vacuum along +z. The minima and saddles are r²SCAN+rVV10's. The slab is periodic in its plane, so two bonded atoms may be printed a cell apart.", "the path's start": "Ru49 2.92 4.16 12.48; Ru52 -3.02 0.02 12.37; Ru54 0.01 0.03 12.43; Ru55 -0.09 4.24 12.34; Al57 -1.50 -2.16 12.25; Al60 -1.49 2.10 12.28; Al62 1.57 1.95 12.12; Ru65 0.87 3.09 14.03; Br66 2.62 4.51 15.01; Br67 -1.56 -0.65 14.40", "the saddle": "Ru49 2.90 4.16 12.50; Ru52 -3.01 -0.01 12.39; Ru54 0.00 0.04 12.47; Ru55 -0.09 4.19 12.35; Al57 -1.51 -2.14 12.25; Al60 -1.53 2.11 12.23; Al62 1.60 1.95 12.08; Ru65 0.78 2.85 14.03; Br66 2.47 4.31 15.04; Br67 -1.50 0.43 14.51", "the path's end": "Ru49 2.94 4.18 12.47; Ru52 -3.06 -0.01 12.29; Ru54 -0.02 0.02 12.42; Ru55 -0.07 4.15 12.38; Al57 -1.50 -2.09 12.27; Al60 -1.57 2.08 12.25; Al62 1.62 1.97 12.11; Ru65 0.88 2.95 14.11; Br66 2.56 4.48 14.99; Br67 -0.45 1.01 14.84"}, "notes_on_the_results": {"doubts": ["In r²SCAN+rVV10 this slab is slightly lower with weak magnetic moments, which may be an artefact of the functional.", "The program warned of the electronic state or energy of the path's start (changed order).", "The program warned of the electronic state or energy of the path's end (changed order)."]}, "run_times": ["search for an adatom's site with the learned potential PET-MAD and D3(BJ), 2 runs (67 atoms): 268 to 390 s each on 16 vCPUs (AMD EPYC, Intel Xeon).", "r²SCAN+rVV10 relaxation, with the learned potential PET-MAD choosing the steps, 10 runs (64 to 67 atoms): 198 to 728 s each on 16 vCPUs (AMD EPYC, AMD EPYC 9755, Intel Xeon).", "r²SCAN+rVV10 single point, with a search for lower electronic states, 13 runs (64 to 67 atoms): 562 to 2,025 s each on 16 vCPUs (AMD EPYC, AMD EPYC 9755, Intel Xeon, Intel Xeon 6975P-C, Intel Xeon Platinum 8488C).", "r²SCAN+rVV10 relaxations of a molecule in the DFT code, from several shapes and spins (3 atoms): 2,733 s on 8 vCPUs (Intel Xeon).", "search for the step's paths with the learned potential PET-MAD and D3(BJ) (67 atoms): 624 s on 16 vCPUs (AMD EPYC).", "starts for a second search with the learned potential PET-MAD and D3(BJ) (67 atoms): 282 s on 8 vCPUs (AMD EPYC).", "searches for saddles and their ends with a learned potential, and not DFT, 6 runs (67 atoms): 8 to 147 s each on one shared H100.", "single points on a second search's paths with the learned potential PET-MAD and D3(BJ) (67 atoms): 31 s on 4 vCPUs (Intel Xeon).", "r²SCAN+rVV10 search for saddles and their ends in the DFT code, with the learned potential PET-MAD choosing the steps (67 atoms): 4,003 s on 16 vCPUs (Intel Xeon).", "r²SCAN+rVV10 relaxation of a molecule in the DFT code, with the learned potential PET-MAD choosing the steps, 2 runs (3 atoms): 45 to 103 s each on 8 vCPUs (AMD EPYC).", "r²SCAN+rVV10 single point of a molecule in the DFT code, with a search for lower electronic states, 2 runs (3 atoms): 29 to 31 s each on 8 vCPUs (AMD EPYC).", "rev-vdW-DF2 single point of a molecule in the DFT code, with a search for lower electronic states (3 atoms): 90 s on 8 vCPUs (Intel Xeon).", "RPBE single point of a molecule in the DFT code, with a search for lower electronic states (3 atoms): 15 s on 8 vCPUs (AMD EPYC).", "rev-vdW-DF2 single point, with a search for lower electronic states, 2 runs (67 atoms): 174 to 301 s each on 16 vCPUs (AMD EPYC, Intel Xeon).", "RPBE single point, with a search for lower electronic states, 2 runs (67 atoms): 133 to 200 s each on 16 vCPUs (AMD EPYC, Intel Xeon 6975P-C).", "rev-vdW-DF2 single points on 3 structures in the DFT code, with a search for lower electronic states (67 atoms): 804 s on 16 vCPUs (Intel Xeon).", "RPBE single points on 3 structures in the DFT code, with a search for lower electronic states (67 atoms): 429 s on 16 vCPUs (AMD EPYC).", "r²SCAN+rVV10 force constants by finite differences in the DFT code, 4 runs (64 to 67 atoms): 1,423 to 2,787 s each on 16 vCPUs (AMD EPYC, Intel Xeon).", "r²SCAN+rVV10 force constants by finite differences in the DFT code (3 atoms): 100 s on 8 vCPUs (AMD EPYC).", "relaxations with a learned potential, and not DFT (67 atoms): 1 s on one shared H100.", "r²SCAN+rVV10 rough relaxation of a proposed saddle across its mode in the DFT code, with the learned potential PET-MAD choosing the steps, 2 runs (67 atoms): 401 to 554 s each on 16 vCPUs (Intel Xeon 6975P-C).", "r²SCAN+rVV10 rough relaxation of a proposed minimum in the DFT code, with the learned potential PET-MAD choosing the steps (67 atoms): 471 s on 16 vCPUs (AMD EPYC)."]}